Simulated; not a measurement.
{"formula": "Pt9GaAl2", "space_group": "P4/mmm", "property": "Bader charges", "method": {"name": "r²SCAN, with Bader's analysis of the density", "program": "our DFT code", "known_error": "In our tests on over 100 crystals, our DFT code's and VASP's mean charges of an element differed by 0.01 e in the median, and by about 0.3 e at most, in perchlorates, where our DFT code's match a calculation with all the electrons."}, "notes": ["Sites are numbered by element in the order of the structure's list, and are given only where an element's atoms differ by 0.05 e or more.", "A Bader charge is not an oxidation state: in a salt it's usually smaller, and in an alloy it also counts how the atoms share the space.", "Our own script averages the atoms' charges, and gives any maximum of the density on a bond between two like atoms of a non-metal or metalloid to those atoms.", "Electrons between the atoms, as in an electride, count as an atom's unless the density has a maximum there.", "The values leave out spin–orbit coupling."], "structure": {"cell": {"a": 3.895, "c": 11.69}, "sites": [["Pt", "1a", 0, 0, 0], ["Pt", "2e", 0, 0.5, 0.5], ["Pt", "2g", 0, 0, 0.3343], ["Pt", "4i", 0, 0.5, 0.1691], ["Ga", "1c", 0.5, 0.5, 0], ["Al", "2h", 0.5, 0.5, 0.3327]], "relaxed_in": "r²SCAN", "starting_structure": "a calculated one from the Alexandria database"}, "values": {"mean_charges_e": {"Pt": -0.59, "Ga": 0.97, "Al": 2.18}, "charges_of_unlike_sites_e": {"Pt1": -0.37, "Pt2": -0.71, "Pt3": -0.69, "Pt4": -0.54}, "mean_basin_volumes_Å3": {"Pt": 17.4, "Ga": 10.4, "Al": 5.1}}, "ground_state": {"method": "r²SCAN", "program": "our DFT code", "energy_above_hull_meV_per_atom": 16, "magnetic_order": "none"}, "run_times": {"this_property": ["Our DFT code, r²SCAN single point with Bader charges (12 atoms, 486 k-points): 32 s on 4 vCPUs (AMD EPYC)."]}}